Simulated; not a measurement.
{"formula": "CaSbS2F", "space_group": "P4/nmm", "property": "orbital make-up of the electronic states", "method": {"name": "r²SCAN+rVV10, with Löwdin's projections of the states", "program": "our DFT code", "known_error": "In our tests on 61 crystals, our DFT code and VASP agreed within 0.05 eV on a centre and 1 point on a share nine times in ten, but another choice of orbitals often changes a share by 10 to 60% of itself, and typically moves a centre by 0.1 eV, or by 0.3 for an early metal's d and 0.7 for a metal's p."}, "notes": ["Our DFT code projects the states on free atoms' orbitals, made orthogonal by Löwdin's method, and our own script averages over energy, so counts and shares are approximate.", "A shell's centre is the mean energy of the middle 80% of its filled states, over all its element's atoms, and its marks are the means around their 10% and 90% points. Its count includes its share of the bonds, so a formally empty shell has one too.", "What a shell has below the lowest energy that is counted, as in the 2s bands of N, O and F, is left out, so its count can be short.", "Energies are from the valence-band top, and states are counted down to −12 eV, or −17 for Sb 5s. A shell may have gaps between its marks, so its centre is a mean and needn't be a level. Weight in a distant band can pull a mark far out, and the centre too.", "The shares of the highest filled and the lowest empty state are means over any states that are degenerate with them. Those within 0.3 eV can differ, since a flatter band nearby can outweigh that state.", "The rest of the states lies in shells that aren't named, such as most elements' outer s, or in no orbital, as between the atoms. Most metals' empty p shells aren't projected on, so their neighbours' counts and shares take in part of that weight.", "The empty d shell of Ca is projected on for the shares, and not for the counts.", "The d shell of Ca is wide enough to take in part of the neighbours' states, so its weight in the filled states can be too high.", "These states are calculated without spin–orbit coupling, which would split Sb 5p, and could mix or swap the make-up of the band edges."], "caution": "The crystal's structure or ground state is in some doubt; see the notes after the results.", "structure": {"origin_choice": 2, "cell": {"a": 3.861, "c": 13.556}, "sites": [["Ca", "2c", 0.25, 0.25, 0.0981], ["Sb", "2c", 0.25, 0.25, 0.6381], ["S", "2c", 0.25, 0.25, 0.3815], ["S", "2c", 0.25, 0.25, 0.8147], ["F", "2a", 0.75, 0.25, 0]], "relaxed_in": "r²SCAN+rVV10", "starting_structure": "a calculated one, made by putting other elements into a structure from the Materials Project or the Crystallography Open Database and relaxing it with the learned potential PET-OMat"}, "values": {"filled_shells": {"Sb 5s": {"electrons_per_atom": 1.8, "centre_eV": -9.09, "lower_mark_eV": -14.3, "upper_mark_eV": -1.9}, "Sb 5p": {"electrons_per_atom": 2.0, "centre_eV": -4.34, "lower_mark_eV": -6.3, "upper_mark_eV": -1.8}, "S 3p": {"electrons_per_atom": 4.8, "centre_eV": -3.19, "lower_mark_eV": -6.2, "upper_mark_eV": -1.7}, "F 2p": {"electrons_per_atom": 5.8, "centre_eV": -5.89, "lower_mark_eV": -6.7, "upper_mark_eV": -4.9}}, "shares_within_0.3_eV_of_the_valence_band_top_percent": {"S 3p": 48, "Sb 5p": 23, "Sb 5s": 21, "Ca 3d": 1, "the rest": 7}, "shares_within_0.3_eV_of_the_conduction_band_bottom_percent": {"Sb 5p": 61, "S 3p": 16, "Sb 5s": 3, "Ca 3d": 1, "the rest": 19}, "shares_of_the_highest_filled_state_percent": {"S 3p": 60, "Sb 5s": 27, "Sb 5p": 10, "the rest": 3}, "shares_of_the_lowest_empty_state_percent": {"Sb 5p": 66, "S 3p": 7, "Ca 3d": 1, "the rest": 26}}, "ground_state": {"method": "r²SCAN+rVV10", "program": "our DFT code", "energy_above_hull_meV_per_atom": 4, "magnetic_order": "none"}, "notes_on_the_results": {"notes": ["The remaining notes are on the crystal's structure and ground state.", "In r²SCAN+rVV10, a gap as narrow as this crystal's is often half the real one, or less."]}, "run_times": {"this_property": ["Our DFT code, r²SCAN+rVV10 single point with density of states, 2 runs (10 atoms, 192 k-points, 784-point k-mesh for the density of states): 10 to 12 s each on 16 vCPUs (AMD EPYC).", "Of these, the runs added for the analysis of the shells (methods run: r²SCAN+rVV10) used 2.7 vCPU-minutes.", "Of these, the runs added for the analysis of the band edges (methods run: r²SCAN+rVV10) used 3.2 vCPU-minutes.", "A calculation may also rest on runs that weren't added for it."]}}